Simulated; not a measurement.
{"material": "A monolayer of GeS, of SnS's type, at +2% biaxial strain", "series": ["A monolayer of GeS: the biaxial strain changes"], "method": "Plane-wave PAW DFT in VASP, with static nuclei and a dipole correction, for a free-standing layer. It's relaxed in r²SCAN+rVV10 at 600 eV and 10×10 k-points, and everything is relaxed again in each of r²SCAN, PBEsol and LDA. The strain is from each method's own relaxed lattice (positive is tensile), and is held. No larger cell was tried, so an antipolar or other form could lie lower. HSE06 gives single points on the r²SCAN+rVV10 structures, at 350 eV and 8×8 k-points. Levels are generalised Kohn–Sham ones, on the mesh and the lines of symmetry, or for HSE06 on its mesh and at the main method's edges and valleys. Spin–orbit coupling is left out unless it's named, and starts with spin were tried in r²SCAN+rVV10. The layer's type of structure is assumed, and it may never have been made in that form. The polar form is tested by shaking it and relaxing it again without symmetry, in one cell. A reversal is the same in every cell, on the polar form's lattice. Its path is a climbing-image elastic band without symmetry, by way of the lowest of several forms that lie midway between the polarities. Any other of those that lies under that band's top gets a band too, and the lowest top, to within 1%, is the barrier. It's tested for a lower way beside it, by its curvatures or, if it's a midway form, by a shake. HSE06's barrier is only the highest of its energies at the summits and wells of r²SCAN+rVV10's path, and not its own saddle's. Real layers switch by nuclei and moving walls, so the barrier gives no coercive field or Curie temperature. The FFT grids are set by hand, so that compared runs share them, and VASP warns wherever one is under its accurate size.", "definitions": "The layer has two puckered planes, in a rectangular cell of 4 atoms. Its polar shift is the metals' along x (armchair), against the chalcogens that they face across the layer. The polarisation is the dipole per area, from Berry phases on the straight way from no shift, and the effective charge is a metal's share of that dipole over the shift. The barrier is the top of the path over the polar form, with that form's lattice held.", "known_errors": ["Against measurements, r²SCAN+rVV10's mean absolute error, as a share of their mean, is 0.4% for lattice constants (16 values; 8% in changes between like cases, with 15 of 16 the right way; mark met); 21% for polar displacements in the types of NbOI₂ and CuInP₂S₆ (8 values, mostly too low; 33% in changes between like cases, with 5 of 5 the right way; mark missed); 5% for the metals' pairing in NbOI₂'s type (3 values, mostly too high; 16% in changes between like cases, with 3 of 3 the right way; mark met); and it's right on whether one cell is polar, antipolar or centred for 17 of 17 compounds (mark met). The marks are our own, and were set beforehand. Nearly all those measurements are of bulk crystals, and some at room temperature. They don't include the lattices of SnS, SnSe, GeS or GeSe, on which the methods differ far more.", "Polarisations and barriers weren't checked against measurements. In an early sample of these monolayers, r²SCAN+rVV10's barriers differ from the RPA's by 4.6% (4 cases, mostly above, and 8% at worst). A barrier depends steeply on the lattice. Repeats with other shakes and four times the search found no lower form, and moved the relaxed barriers by up to 0.2 meV a cell in SnS, GeSe and In₂Se₃, and 2.5 meV (0.9%) in CuInP₂S₆.", "In an early sample, Quantum ESPRESSO differs from VASP by 0.1% (2 cases, mostly below, and 0.8% at worst) in the polarisation, and 3.0% (2 cases, and 47% at worst) in the barrier. Each such percentage is the sum of the differences' sizes over the sum of the values'. A later case can differ by more than the sample's worst.", "Band edges and gaps weren't checked against measurements. These methods' gaps, HSE06's included, are usually under a free layer's quasiparticle gap."], "verdict": {"r²SCAN+rVV10": "The polar form is a local minimum.", "r²SCAN": "The polar form is a local minimum.", "PBEsol": "The polar form is a local minimum.", "LDA": "The polar form is a local minimum.", "methods_agree_on_whether_it_has_a_stable_polar_form": "yes"}, "form_relaxed_from_a_polar_start": {"r²SCAN+rVV10": {"lattice_A": [4.688, 3.606], "thickness_A": 2.59, "polar_shift_A": 0.744}, "r²SCAN": {"lattice_A": [4.784, 3.606], "thickness_A": 2.59, "polar_shift_A": 0.798}, "PBEsol": {"lattice_A": [4.112, 3.811], "thickness_A": 2.43, "polar_shift_A": 0.408}, "LDA": {"lattice_A": [4.044, 3.789], "thickness_A": 2.41, "polar_shift_A": 0.379}, "r²SCAN+rVV10_bonds_A": ["Ge: 1 S at 2.40, 2 S at 2.43, 2 S at 3.59"], "tension_along_x_and_y_N_per_m": {"r²SCAN+rVV10": [0.67, 1.31], "r²SCAN": [0.57, 1.23], "PBEsol": [0.9, 1.46], "LDA": [1.05, 1.6]}, "polarisation_pC_per_m": {"r²SCAN+rVV10": 536.0, "r²SCAN": 544.0, "PBEsol": 375.0, "LDA": 368.0, "HSE06": 533.0}, "effective_charge_e": {"r²SCAN+rVV10": 3.8, "r²SCAN": 3.7, "PBEsol": 4.5, "LDA": 4.6, "HSE06": 3.8}, "gap_eV": {"r²SCAN+rVV10": 2.091, "r²SCAN": 2.157, "PBEsol": 1.548, "PBEsol with spin–orbit coupling": 1.539, "LDA": 1.462, "HSE06": 2.527}, "valence_and_conduction_edges_against_the_vacuum_above_eV": {"r²SCAN+rVV10": [-5.382, -3.291], "r²SCAN": [-5.393, -3.236], "PBEsol": [-4.907, -3.359], "PBEsol with spin–orbit coupling": [-4.907, -3.368], "LDA": [-4.994, -3.533], "HSE06": [-5.603, -3.076]}, "their_places": {"r²SCAN+rVV10": ["Γ", "0.77 of the way from Γ to Y"], "PBEsol with spin–orbit coupling": ["0.75 of the way from Γ to X", "0.80 of the way from Γ to Y"], "HSE06": ["Γ", "0.77 of the way from Γ to Y"]}}, "other_forms'_energies_on_that_lattice_meV_per_cell": {"with no polar shift": {"r²SCAN+rVV10": 956.33, "r²SCAN": 1089.89, "PBEsol": 147.39, "LDA": 123.7, "HSE06": 910.24}, "with the shift turned along y": {"r²SCAN+rVV10": 907.3, "r²SCAN": 1024.22, "PBEsol": 124.57, "LDA": 100.62}, "with the cell's two metals shifted opposite ways": {"r²SCAN+rVV10": 242.75, "r²SCAN": 237.53, "PBEsol": 110.91, "LDA": 107.26}, "relaxed from a start with the two planes slid opposite ways, and the metals close together between the chalcogens": {"r²SCAN+rVV10": 35.02, "r²SCAN": 53.13, "PBEsol": 63.99, "LDA": 115.9}}, "reversal_with_the_lattice_held": {"barrier_meV_per_cell": {"r²SCAN+rVV10": 638.73, "r²SCAN": 717.36, "PBEsol": 119.74, "LDA": 100.62, "HSE06": 615.6}, "methods_agree_that_the_top_is_above_the_polar_form": "yes", "route": {"r²SCAN+rVV10": "By the form with the cell's two metals shifted opposite ways, with a top on each side of that.", "r²SCAN": "By the form with the cell's two metals shifted opposite ways, with a top on each side of that.", "PBEsol": "By the form with the cell's two metals shifted opposite ways, with a top on each side of that.", "LDA": "By the form with the shift turned along y, which is its top to within 0.5 meV."}, "r²SCAN+rVV10_path": {"note": "The second half is the first one's image.", "distance_over_all_atoms_A": [0.0, 0.22, 0.51, 0.76, 1.28, 1.62], "energy_meV_per_cell": [0.0, 84.1, 452.1, 638.7, 279.4, 242.8], "polar_shift_A": [0.74, 0.65, 0.46, 0.28, 0.02, 0.0], "bonds_at_the_top_A": ["Ge: 1 S at 2.32, 1 S at 2.65, 1 S at 2.77, 1 S at 3.20, 1 S at 3.30", "Ge: 1 S at 2.35, 2 S at 2.49, 2 S at 3.48"], "largest_force_left_at_the_top_eV_per_A": 0.013}}, "r²SCAN+rVV10_structure_relaxed_from_a_polar_start": {"cell_A": [[4.6879, 0.0, 0.0], [0.0, 3.6056, 0.0], [0.0, 0.0, 17.0]], "fractional_positions": {"Ge": "0.1248 0.0000 0.5761; 0.6248 0.5000 0.4239", "S": "0.4661 0.5000 0.5583; 0.9661 0.0000 0.4417"}}, "run_times": ["r²SCAN+rVV10 relaxation in VASP (4 atoms): 582 s on 32 vCPUs (AMD EPYC).", "r²SCAN+rVV10 relaxation in VASP, 8 runs (4 atoms): 236 to 773 s each on 16 vCPUs (AMD EPYC, Intel Xeon).", "r²SCAN+rVV10 single point and bands in VASP (4 atoms): 179 s on 32 vCPUs (AMD EPYC).", "r²SCAN+rVV10 elastic band in VASP, 3 runs (4 atoms): 642 to 1,864 s each on 32 vCPUs (AMD EPYC, Intel Xeon).", "r²SCAN+rVV10 Berry phases in VASP (4 atoms): 526 s on 32 vCPUs (AMD EPYC).", "r²SCAN relaxation in VASP, 8 runs (4 atoms): 354 to 818 s each on 16 vCPUs (AMD EPYC, Intel Xeon).", "r²SCAN single point and bands in VASP (4 atoms): 106 s on 32 vCPUs (AMD EPYC).", "r²SCAN elastic band in VASP, 2 runs (4 atoms): 1,057 to 1,930 s each on 32 vCPUs (AMD EPYC).", "r²SCAN Berry phases in VASP (4 atoms): 470 s on 32 vCPUs (AMD EPYC).", "PBEsol relaxation in VASP, 6 runs (4 atoms): 155 to 556 s each on 8 vCPUs (AMD EPYC, Intel Xeon).", "PBEsol single point and bands in VASP (4 atoms): 101 s on 16 vCPUs (AMD EPYC).", "PBEsol single point and bands with spin–orbit coupling in VASP (4 atoms): 357 s on 32 vCPUs (AMD EPYC).", "PBEsol relaxation in VASP, 2 runs (4 atoms): 288 to 442 s each on 16 vCPUs (AMD EPYC).", "PBEsol elastic band in VASP (4 atoms): 801 s on 32 vCPUs (AMD EPYC).", "PBEsol Berry phases in VASP (4 atoms): 235 s on 16 vCPUs (AMD EPYC).", "LDA relaxation in VASP, 6 runs (4 atoms): 134 to 541 s each on 8 vCPUs (AMD EPYC, Intel Xeon).", "LDA single point and bands in VASP (4 atoms): 108 s on 16 vCPUs (AMD EPYC).", "LDA relaxation in VASP, 2 runs (4 atoms): 216 to 556 s each on 16 vCPUs (AMD EPYC, Intel Xeon).", "LDA elastic band in VASP (4 atoms): 309 s on 32 vCPUs (Intel Xeon).", "LDA Berry phases in VASP (4 atoms): 270 s on 16 vCPUs (AMD EPYC).", "HSE06 single point in VASP, 4 runs (4 atoms): 423 to 1,984 s each on 32 vCPUs (AMD EPYC).", "r²SCAN+rVV10 single points with spin in VASP, 2 runs (4 atoms): 435 to 879 s each on 16 vCPUs (AMD EPYC).", "HSE06 Berry phases in VASP (4 atoms): 920 s on 16 vCPUs (AMD EPYC)."]}